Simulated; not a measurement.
{"formula": "K2NbOF5", "space_group": "I4", "property": "refractive index and optical absorption", "method": {"name": "r²SCAN by independent particles, moved to HSE06's gap, without excitons, local fields, phonons or spin–orbit coupling", "program": "dft", "known_error": "In our tests on 54 crystals with direct gaps over 1.2 eV, it missed the refractive index measured below the gap by 3% on average, while Abbe numbers were about a quarter too high, and absorption near the edge was often only half the measured."}, "notes": ["The onsets share the error of HSE06's gap. In our tests on 35 oxides of early transition metals to which it gave over 4 eV, HSE06's gap was always wider than the measured one, mostly an edge of absorption, by 1.0 eV on average.", "Coordinates of k are in the reciprocal axes of the conventional cell.", "The remaining notes are on the crystal's structure and ground state.", "In a wide-gap oxide of Ti, V, Nb, Ta, Mo or W, the gap in r²SCAN is typically 0 to 15% below the measured edge of absorption, by our tests."], "caution": "Some of these results are doubtful; see the notes after them.", "values": {"refractive_index_at_long_wavelengths": 1.51, "electronic_permittivity": 2.27, "refractive_index_at_589_nm": 1.52, "refractive_index_at_589_nm_by_polarisation": {"across c": 1.48, "along c": 1.59}, "birefringence_at_long_wavelengths": 0.107, "birefringence_at_589_nm": 0.115, "abbe_number": 57, "onset_of_direct_absorption_at_1_per_μm_eV": 6.8, "onset_above_band_gap_eV": 0.18, "onset_of_direct_absorption_at_10_per_μm_eV": 7.5, "direct_absorption_at_589_nm_per_μm": 0, "efficiency_of_an_ideal_solar_cell_0.5_μm_thick_by_direct_absorption_percent": 0.0}, "structure": {"cell": {"a": 5.787, "c": 9.37}, "sites": [["K", "4b", 0, 0.5, 0], ["Nb", "2a", 0, 0, 0.2375], ["O", "2a", 0, 0, 0.0494], ["F", "2a", 0, 0, 0.4614], ["F", "8c", 0.1532, 0.7027, 0.2591]], "relaxed_in": "r²SCAN", "starting_structure": "a calculated one from the Alexandria database"}, "ground_state": {"method": "r²SCAN", "program": "dft", "energy_above_hull_meV_per_atom": 48, "magnetic_order": "none"}, "notes_on_the_results": {"notes": ["Every transition is moved up by 1.41 eV, which makes the least direct gap 6.64 eV, as in HSE06. The band gap in HSE06 is 6.62 eV, and without phonons nothing is absorbed between the two.", "The transition across r²SCAN's least direct gap, at the zone-boundary point k = (0, 0, 1), is forbidden or nearly so: its Kane energy 2|p|²/m is under 0.01 eV. The first transition at that point whose mean Kane energy is 1 eV or more lies 1.16 eV higher.", "Some polarisation reaches 1 per μm at 6.67 eV, but from 7.02 to 7.43 eV none does, and only at 7.46 eV do they all. By axis, it is first reached at 6.67 eV across c and 7.46 eV along c. In between, the strongest absorption falls back to 0.00 per μm, at 7.22 eV.", "Up to 14 eV, the mean ε₂, smoothed by 0.1 eV, has 6 peaks, of which the lowest in energy and the most prominent are 5.3 at 7.8 eV, 3.7 at 8.5 eV, 2.5 at 9.4 eV and 2.8 at 11.4 eV.", "A weaker band lies below the main absorption, and the onset at 1 per μm may be either's.", "The remaining notes are on the crystal's structure and ground state.", "The crystal's relaxation began in space group P1 with 9 atoms in the primitive cell, and ended within 0.03 Å of the higher symmetry of space group I4."]}, "run_times": {"this_property": ["HSE06 single point with band energies (9 atoms, 36 k-points, bands at 10 k-points): 13 s on 16 vCPUs (Intel Xeon).", "r²SCAN single point with independent-particle optics (9 atoms, 5×5×5 k-mesh, 73 bands, k·p interpolation between the k-points): 80 s on 4 vCPUs (Intel Xeon).", "r²SCAN single point with independent-particle optics (9 atoms, 5×5×5 k-mesh, 1 k-point for the optics, 25 empty bands): 44 s on 4 vCPUs (Intel Xeon).", "Together these used 12 vCPU-minutes."]}}